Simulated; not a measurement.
{"formula": "MgAl2TeS6", "space_group": "C2/c", "property": "lattice thermal conductivity", "of": {"temperature_K": 300}, "method": {"name": "the phonons' Boltzmann equation with three-phonon, four-phonon and isotope scattering, and wave-like tunnelling between branches, on forces from r²SCAN", "program": "The DFT code, phono3py 4.13 and FourPhonon 1.3, with our own scripts for the force constants", "known_error": "In our test of r²SCAN near 300 K on 44 crystals that are bonded in three dimensions, it lay typically 13% above single crystals' measured values and 50% above polycrystals', and one in ten was off by a factor of 2."}, "notes": ["The crystal is taken as perfectly ordered, and any mixing of its elements on one kind of site, as in a solid solution, would usually lower the conductivity, and greatly if their masses differ widely.", "The conductivity is a mean over directions, for the perfect lattice as it is at 0 K, whether or not that survives to this temperature.", "The force constants were fitted to the forces in 70 randomly displaced supercells, with Born charges found by perturbation theory with r²SCAN.", "The strongest bonds set the cubic forces' share, which says little of a loosely held atom.", "The carriers' medians are weighted by the heat that each mode carries, and that of the free path needn't be the product of the other two. These medians follow whichever modes still carry the heat, so more scattering can raise them.", "Branches are counted from the lowest at each wavevector.", "The phonons' mesh has 350 wavevectors, and a listed mode's share of the heat is that of all its equivalent wavevectors together. The modes nearest Γ also stand for the longer waves that the mesh misses, so their shares, and those of the lowest frequencies, depend on the mesh.", "Tunnelling between branches is in the conductivity, and is left out of the shares of the heat and of the medians.", "An element's sites are numbered in the order in which the structure lists them.", "Wavevectors q are in the reciprocal axes of the conventional cell.", "The values leave out spin–orbit coupling.", "The remaining notes are on the crystal's structure and ground state.", "The gap in r²SCAN is typically 20 to 30% too narrow, by our tests."], "structure": {"cell": {"a": 12.347, "b": 10.736, "c": 6.716, "beta": 103.91}, "sites": [["Mg", "4e", 0, 0.097, 0.25], ["Al", "8f", 0.1971, 0.4074, 0.248], ["Te", "4e", 0, 0.7339, 0.25], ["S", "8f", 0.1082, 0.0951, 0.6358], ["S", "8f", 0.1354, 0.2234, 0.112], ["S", "8f", 0.1393, 0.4331, 0.5367]], "relaxed_in": "r²SCAN", "starting_structure": "a calculated one from the Alexandria database"}, "values": {"conductivity_W_per_m_K": 2.9, "conductivity_by_axis_W_per_m_K": {"a": 2.7, "b": 2.6, "c": 3.3}, "principal_conductivities_W_per_m_K": [2.6, 2.7, 3.5], "isotopically_pure_conductivity_W_per_m_K": 2.9, "conductivity_in_100_nm_grains_W_per_m_K": 1.9, "conductivity_by_axis_within_one_100_nm_grain_W_per_m_K": {"a": 1.7, "b": 1.4, "c": 2.5}, "frequency_below_which_heat_is_carried_in_100_nm_grains_cm-1": {"50%": 54, "90%": 214}, "percent_of_heat_by_the_lowest_three_branches_in_100_nm_grains": 60, "lattice_thermal_diffusivity_mm2_per_s": 1.7, "isochoric_heat_capacity_MJ_per_m3_K": 1.68, "heat_carriers": {"median_free_path_nm": 53, "median_speed_km_per_s": 2.7, "median_lifetime_ps": 17, "percent_of_heat_capacity_that_carries_half_the_heat": 0.47}, "frequency_below_which_heat_is_carried_cm-1": {"50%": 42, "90%": 161}, "percent_of_heat_by_frequency_cm-1": {"0 to 50": 62, "50 to 100": 21, "100 to 150": 6, "150 to 200": 4, "200 to 250": 2, "250 to 300": 1, "over 300": 4}, "percent_of_heat_by_branch": {"1": 25, "2": 29, "3": 20, "4": 2, "5": 2, "6": 1, "7 to 60": 21}, "modes_that_carry_the_most_heat": [{"branch": 3, "at": "q = (0, 1/5, 0)", "equivalent_wavevectors": 2, "frequency_cm-1": 31, "speed_km_per_s": 4.8, "lifetime_ps": 54, "percent_of_heat": 4.7}, {"branch": 2, "at": "q = (0, 1/5, 0)", "equivalent_wavevectors": 2, "frequency_cm-1": 20, "speed_km_per_s": 3.2, "lifetime_ps": 120, "percent_of_heat": 4.4}, {"branch": 1, "at": "q = (1/5, 0, 0)", "equivalent_wavevectors": 2, "frequency_cm-1": 17, "speed_km_per_s": 2.9, "lifetime_ps": 120, "percent_of_heat": 3.2}, {"branch": 3, "at": "q = (1/5, 0, 0)", "equivalent_wavevectors": 2, "frequency_cm-1": 31, "speed_km_per_s": 5.3, "lifetime_ps": 37, "percent_of_heat": 3.2}, {"branch": 1, "at": "q = (1/5, 1/5, 0)", "equivalent_wavevectors": 4, "frequency_cm-1": 24, "speed_km_per_s": 2.8, "lifetime_ps": 59, "percent_of_heat": 2.9}, {"branch": 3, "at": "q = (1/5, 1/5, 0)", "equivalent_wavevectors": 4, "frequency_cm-1": 43, "speed_km_per_s": 4.5, "lifetime_ps": 20, "percent_of_heat": 2.6}, {"branch": 2, "at": "q = (1/5, 0, 0)", "equivalent_wavevectors": 2, "frequency_cm-1": 17, "speed_km_per_s": 3.1, "lifetime_ps": 74, "percent_of_heat": 2.3}, {"branch": 2, "at": "q = (0, 0, 1/7)", "equivalent_wavevectors": 2, "frequency_cm-1": 21, "speed_km_per_s": 2.8, "lifetime_ps": 65, "percent_of_heat": 2.2}], "heat_capacity_weighted_anharmonic_linewidth_percent_of_frequency": 1.9, "cubic_forces_at_classical_thermal_displacements_percent_of_harmonic": 18, "four_phonon_percent_of_heat_carrying_phonons_scattering": 11, "tunnelling_percent_of_conductivity": 9}, "ground_state": {"method": "r²SCAN", "program": "dft", "energy_above_hull_meV_per_atom": 74, "magnetic_order": "none"}, "notes_on_the_results": {"notes": ["The direction of the lowest principal value lies along b.", "The conductivity would be 13% higher without four-phonon scattering, and unchanged in the relaxation-time approximation.", "Our own correction for the longest sound waves, which phono3py's mesh samples poorly, gives 16% of the conductivity.", "The grains' walls are taken to scatter every phonon. The conductivity in grains includes 0.25 W/(m K) of tunnelling, which was calculated again with the walls' scattering added to the modes' widths. The values by axis within one grain include tunnelling.", "Tunnelling isn't calculated again for the mean values without four-phonon scattering and with one isotope of each element, but is held at 0.25 W/(m K).", "By the fitted force constants, the lowest optical mode at Γ is 63 cm⁻¹, moving the atoms mostly along c, with 68% of its kinetic energy on Te and 21% on S; and the lowest mode of the waves that double the cell, at q = (1/2, 1/2, 0), is 48 cm⁻¹, moving the atoms mostly along c, with 48% of its kinetic energy on Te and 36% on S (18% on S1 and 13% on S2). A mode can be low because its atoms are heavy, so these shares needn't show which atom is held most loosely.", "A separate calculation of its harmonic spectrum, by frozen waves, found no imaginary mode at its own wavevectors."]}, "run_times": {"this_property": ["Drawing of randomly displaced supercells: 2 s on 4 vCPUs (Intel Xeon).", "r²SCAN single point, 74 runs: from 5 s (60 atoms, 6 k-points) to 48 s (100 atoms, 2×2×2 k-mesh) on 16 vCPUs, summing to 20 min.", "r²SCAN DFPT permittivity and Born charges with their ground state (20 atoms, 40 k-points, further k-points of its own for the field's response): 52 s on 16 vCPUs (Intel Xeon).", "phono3py and FourPhonon, phonon Boltzmann transport with three-phonon scattering and randomly sampled four-phonon processes, after a fit of force constants to given forces (20 atoms, 350 three-phonon q-points): 4.5 min on 16 vCPUs (AMD EPYC).", "Together these used 6.7 vCPU-hours."]}}